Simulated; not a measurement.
{"formula": "Zr3Pd2Al7", "space_group": "R-3m", "property": "plasma frequency and Fermi velocity", "method": {"name": "r²SCAN", "program": "The DFT code and BoltzTraP2 26.3.1", "known_error": "In our tests on 28 metals, its plasma frequencies missed the measured ones by 13% in the median and were mostly too high, most of all in the magnets Fe and FeSn, at 1.7 and 2.6 times the measured."}, "notes": ["BoltzTraP2 interpolated the bands from 132 irreducible k-points. The sums over the Fermi surface are at 300 K, without spin–orbit coupling. The plasma frequency is Drude's, unscreened. All electrons are taken to have one mean free path λ, which isn't calculated. Correlations that make electrons heavier are left out."], "values": {"plasma_frequency_eV": 3.08, "rms_fermi_velocity_1e5_m_per_s": 4.66, "resistivity_times_mean_free_path_1e-16_ohm_m2": 26.2, "lowest_plasma_frequency_eV": 2.82, "highest_plasma_frequency_eV": 3.2, "resistivity_times_mean_free_path_along_best_axis_1e-16_ohm_m2": 24.9, "resistivity_times_mean_free_path_along_worst_axis_1e-16_ohm_m2": 29.2}, "structure": {"cell": {"a": 5.3, "c": 25.006}, "sites": [["Zr", "3a", 0, 0, 0], ["Zr", "6c", 0, 0, 0.144], ["Pd", "6c", 0, 0, 0.3345], ["Al", "3b", 0, 0, 0.5], ["Al", "18h", 0.1635, 0.8365, 0.2511]], "relaxed_in": "r²SCAN", "starting_structure": "a calculated one from the Alexandria database"}, "ground_state": {"method": "r²SCAN", "program": "dft", "energy_above_hull_meV_per_atom": 16, "magnetic_order": "none"}, "notes_on_the_results": {"notes": ["The plasma frequency is 3.20 eV in the ab plane and 2.82 along c, with a root mean square of 3.08. On their own k-mesh, these sums have 0.28 states per eV and atom at the Fermi level.", "The resistivity times λ is 24.9 × 10⁻¹⁶ Ω m² in the ab plane and 29.2 along c, with a harmonic mean of 26.2."]}, "run_times": {"this_property": ["r²SCAN single point with band energies (12 atoms, 256 k-points, bands at 48 k-points): 16 s on 4 vCPUs (AMD EPYC).", "r²SCAN single point with band energies, 2 runs (12 atoms, 256 k-points): 10 s (bands at 132 k-points) and 15 s (bands at 320 k-points) on 16 vCPUs (AMD EPYC).", "BoltzTraP2, band interpolation and Boltzmann transport, 2 runs (12 atoms, 4 bands): 3 s (48 irreducible k-points) and 4 s (132 irreducible k-points) on 4 vCPUs (AMD EPYC).", "Together these used 8.2 vCPU-minutes."]}}